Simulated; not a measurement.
{"formula": "MnIr", "space_group": "P4/mmm", "property": "core-level shift in X-ray photoemission", "of": {"line": "Mn 2p", "reference": "ferromagnetic MnP, in space group 62"}, "method": {"name": "r²SCAN without spin–orbit coupling, with a core electron lifted to the Fermi level on one atom in a supercell of 32 atoms, and the valence electrons relaxed (ΔSCF). Our own script subtracts the reference crystal's result", "program": "VASP 6.6.1", "known_error": "Our only tests on magnets were ten lines of Fe, Co, Ni, NiO, Co₃Sn₂S₂, CuBi₂O₄ and VN (to which r²SCAN gives moments), of which divalent Cu's lay 1.5 eV below the measured one, and the others from 0.7 below to 0.4 above, while in ionic oxides without moments most lines were about 1 eV too high."}, "notes": ["A positive shift is a higher binding energy than the reference's. The initial-state part is from the level's depth in the ground state, and the screening part is positive where the hole is screened less well than in the reference. Satellites, vibrations and surfaces are left out.", "The level's depth is from the crystal's own cell, and the screening part from two runs of the supercell with the same settings, with the hole and without. There the hole's atom is a species of its own, and the others may have softer PAW files.", "The reference was calculated at its measured structure.", "The remaining notes are on the crystal's structure and ground state.", "r²SCAN can give a metal moments that are too large, or that the real one lacks, and can choose the wrong order.", "r²SCAN's large moments on Mn made several metals' volumes over 5% too large in our tests."], "caution": "Some of these results are doubtful; see the notes after them.", "values": {"binding_energy_from_the_fermi_level_eV": 639.15, "binding_energy_shift_eV": 0.45, "initial_state_part_eV": -0.1, "screening_part_eV": 0.55, "counted_from": "the Fermi level", "reference_counted_from": "the Fermi level"}, "structure": {"cell": {"a": 2.739, "c": 3.613}, "sites": [["Mn", "1a", 0, 0, 0], ["Ir", "1d", 0.5, 0.5, 0.5]], "relaxed_in": "r²SCAN", "starting_structure": "a measured one from the Crystallography Open Database"}, "ground_state": {"method": "r²SCAN", "program": "our DFT code", "energy_above_hull_meV_per_atom": 0, "magnetic_order": "antiferromagnetic"}, "notes_on_the_results": {"notes": ["The spins were started in the crystal's antiferromagnetic order. The calculated moment on Mn, if it is real, would split the line into a multiplet. That is left out, since the level is averaged over both spins, so a spectrum's tallest peak may lie elsewhere. The hole changes its atom's valence moment from 3.4 to 3.1 μB. A real line then has satellites, and this is the energy of its best screened part.", "In the reference, the hole changes its atom's moment from 1.9 to 0.3 μB, which is part of the screening there."]}, "run_times": {"this_property": ["VASP, r²SCAN ground state with its core levels, 2 runs (spin-polarised): 2.4 min (4 atoms, 3,744 k-points) and 4.5 min (8 atoms, 896 k-points) on 16 vCPUs.", "VASP, r²SCAN ΔSCF core-level binding energy from a ground state and a core-hole run, 2 runs (32 atoms, spin-polarised): 13 min (75 k-points) and 39 min (4×4×4 k-mesh) on 16 vCPUs (Intel Xeon).", "Together these used 16 vCPU-hours.", "Its runs, timed or not, include those on its reference."]}}